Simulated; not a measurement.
{"formula": "NaLiP2O6", "space_group": "C2/c", "property": "electric field gradients and quadrupole couplings", "method": {"name": "r²SCAN", "program": "dft", "known_error": "In our tests on 74 crystals, 83 quadrupole couplings of various elements lay typically 10% from the measured ones, and within 25% four times in five, though small ones can be far off."}, "notes": ["The gradients are for atoms at rest. Vzz is the tensor's principal value of largest size. A coupling is the size of eQVzz/h, for the isotope's tabulated quadrupole moment Q (Stone, IAEA, INDC(NDS)-0833, 2021). A site's number counts its element's sites in the structure's order.", "The remaining notes are on the crystal's structure and ground state.", "The gap in r²SCAN is typically 20 to 30% too narrow, by our tests."], "values": {"sites": {"Na": {"Vzz_1e21_V_per_m2": 1.19, "asymmetry": 0.79, "Vzz_axis": "at 80° to its shortest bond (to O)", "isotope": "23Na", "quadrupole_coupling_size_MHz": 3.0, "highest_NQR_line_MHz": 1.64}, "Li": {"Vzz_1e21_V_per_m2": -0.195, "asymmetry": 0.2, "isotope": "7Li", "quadrupole_coupling_size_MHz": 0.188, "highest_NQR_line_MHz": 0.095}, "P": {"Vzz_1e21_V_per_m2": -8.21, "asymmetry": 0.39}, "O1": {"Vzz_1e21_V_per_m2": 8.53, "asymmetry": 0.19, "isotope": "17O", "quadrupole_coupling_size_MHz": 5.28, "highest_NQR_line_MHz": 1.57}, "O2": {"Vzz_1e21_V_per_m2": 8.56, "asymmetry": 0.11, "isotope": "17O", "quadrupole_coupling_size_MHz": 5.3, "highest_NQR_line_MHz": 1.59}, "O3": {"Vzz_1e21_V_per_m2": 14.2, "asymmetry": 0.29, "isotope": "17O", "quadrupole_coupling_size_MHz": 8.8, "highest_NQR_line_MHz": 2.6}}}, "structure": {"cell": {"a": 9.869, "b": 9.849, "c": 4.931, "beta": 107.35}, "sites": [["Na", "4e", 0, 0.1068, 0.25], ["Li", "4e", 0, 0.7737, 0.25], ["P", "8f", 0.2027, 0.4134, 0.2083], ["O", "8f", 0.1199, 0.2877, 0.1115], ["O", "8f", 0.1387, 0.0902, 0.6987], ["O", "8f", 0.1493, 0.4737, 0.4621]], "relaxed_in": "r²SCAN", "starting_structure": "a calculated one from the Alexandria database"}, "ground_state": {"method": "r²SCAN", "program": "dft", "energy_above_hull_meV_per_atom": 15, "magnetic_order": "none"}, "run_times": {"this_property": ["r²SCAN single point with electric field gradients (20 atoms, 196 k-points): 12 s on 16 vCPUs (Intel Xeon)."]}}